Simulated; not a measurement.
{"material": "amorphous Ta₅₄Si₃₀Al₈La₈ oxide", "nominal_atomic_percent": {"Al": 2.51, "La": 2.51, "O": 68.65, "Si": 9.4, "Ta": 16.93}, "how_its_cells_were_made": "The learned potential PET-MAD-S 1.6 cooled 6 melts of about 100 atoms (starting temperature 3800 to 4500 K) at 85 to 99 K/ps, with its pressure corrected to DFT's, to 45% of their starting temperature, and then to 300 K in a few ps. VASP, in r²SCAN+rVV10 without spin, then relaxed each glass's atoms and volume at 0 K. Springs kept the hot anions from pairing. So fast a quench leaves more disorder than a real glass has, and the composition may really crystallise or unmix.", "cell": "Number 3 of 5. One cell's values scatter about the glass's.", "atoms_in_the_cell": {"Al": 3, "La": 2, "O": 70, "Si": 10, "Ta": 17}, "structure": {"method": "A learned potential's quench, last relaxed in r²SCAN+rVV10 by our DFT code.", "cubic_cell_side_angstrom": 11.358, "positions_angstrom": {"Al": [[1.01, 9.11, 4.33], [0.1, 8.4, 10.63], [3.16, 3.64, 7.49]], "La": [[4.15, 1.84, 10.45], [1.24, 4.83, 10.41]], "O": [[1.76, 1.51, 10.41], [5.49, 7.16, 6.93], [7.0, 7.69, 0.36], [9.04, 1.62, 7.27], [8.23, 10.33, 10.66], [2.88, 4.38, 0.82], [4.58, 9.49, 7.38], [3.5, 4.45, 9.07], [5.35, 9.13, 10.12], [3.0, 11.02, 8.96], [10.83, 3.6, 10.43], [1.29, 5.04, 4.38], [9.99, 6.39, 4.26], [4.22, 11.23, 0.19], [9.43, 8.04, 2.02], [11.23, 6.19, 6.67], [0.65, 7.16, 9.45], [7.5, 3.72, 6.52], [6.79, 0.85, 0.41], [0.69, 2.61, 5.21], [8.38, 3.72, 0.09], [0.17, 8.42, 5.78], [8.8, 3.74, 8.8], [2.98, 8.03, 0.12], [5.96, 4.85, 8.28], [4.78, 9.23, 4.6], [2.38, 9.55, 2.93], [9.68, 8.39, 10.57], [9.62, 10.69, 8.44], [3.48, 1.97, 7.8], [0.4, 7.6, 0.81], [9.07, 9.08, 5.07], [4.05, 4.48, 3.29], [3.86, 4.22, 6.01], [9.92, 8.12, 7.75], [4.89, 6.71, 9.74], [2.46, 9.44, 5.41], [3.76, 6.62, 4.9], [4.78, 0.2, 3.0], [5.36, 4.19, 10.79], [5.95, 5.28, 4.92], [8.79, 2.64, 2.53], [6.78, 4.25, 2.06], [11.07, 1.44, 3.01], [4.73, 2.43, 1.29], [7.17, 9.71, 7.98], [8.22, 6.47, 6.44], [1.46, 4.11, 7.5], [0.62, 10.07, 10.74], [0.93, 9.63, 8.19], [1.82, 2.83, 2.85], [10.39, 11.2, 5.98], [0.17, 0.95, 8.16], [2.04, 0.58, 4.15], [4.98, 9.12, 1.56], [9.35, 0.45, 1.19], [8.98, 1.54, 10.23], [5.63, 0.7, 8.71], [2.76, 6.57, 2.45], [7.51, 7.53, 9.03], [10.02, 3.88, 6.39], [2.58, 7.47, 7.22], [11.11, 10.15, 3.75], [4.94, 6.19, 1.09], [8.9, 0.21, 3.8], [7.31, 10.04, 1.77], [9.22, 5.26, 2.01], [4.33, 0.32, 5.73], [0.45, 5.21, 1.68], [0.63, 7.68, 3.26]], "Si": [[10.16, 0.47, 7.44], [9.52, 1.19, 2.64], [9.29, 3.15, 10.24], [9.83, 10.5, 4.63], [4.95, 5.11, 9.51], [4.33, 5.11, 4.77], [8.31, 0.51, 11.28], [1.04, 1.8, 3.85], [8.85, 3.2, 7.26], [8.33, 3.95, 1.69]], "Ta": [[10.55, 6.59, 2.44], [2.03, 4.67, 2.57], [5.54, 10.99, 1.39], [1.22, 0.01, 9.49], [0.84, 7.91, 7.63], [8.76, 9.08, 8.9], [3.97, 8.19, 5.94], [8.29, 8.86, 0.76], [0.43, 4.39, 5.98], [5.01, 4.22, 1.41], [6.7, 5.43, 6.62], [2.04, 8.08, 1.79], [9.78, 7.46, 5.81], [5.9, 8.4, 8.51], [3.59, 10.79, 4.27], [4.92, 7.81, 0.2], [4.28, 0.21, 7.66]]}}, "density": {"method": "The volume that VASP's r²SCAN+rVV10 gave after the learned potential's quench.", "known_error": "It was 4% from the measured density (root mean square) in 45 oxide glasses and dense films.", "g_per_cm3": 5.48}, "thermal_conductivity": {"method": "Calculated by the harmonic theory of Allen and Feldman, in r²SCAN+rVV10 without spin, by our plane-wave PAW DFT code. That relaxed the cell's atoms again at its volume, to 0.003 eV/Å, and found its force constants by perturbation theory, at 500 eV and Γ. They were interpolated to 4×4×4 wavevectors, with the long-ranged forces of the Born charges. A mode's diffusivity sums its couplings to the others by the heat flux, and we gave that sum's delta function a Gaussian's standard deviation of 1.2 meV, which is four spacings of the lower half of the modes. The modes have Bose–Einstein statistics, and the structure is frozen at every temperature. Anharmonicity, the long free paths of sound waves, any electrons' heat and a film's interfaces are left out.", "known_error": "It usually reads low, and it failed its check on films. For about 55 bulk oxide glasses at room temperature, it gave a median 0.8 of the measured value, and 0.65 to 1.1 for eight in ten. About a quarter of those were measured as diffusivities, which we multiplied by our own heat capacities. For 19 oxide and nitride films the median was 0.8 too, but that range was 0.5 to 1.6, and it predicted the changes between one laboratory's films no better than assuming none. In–Zn and In–Ga–Zn oxides read 0.45 to 0.75, and no oxide of Hf or Zr could be checked. Other temperatures are nearly unchecked, and the cold values can be much lower still, as Si₃N₄'s was at 100 K.", "at_300_k_w_per_m_k": 0.608, "along_x_y_and_z_at_300_k_w_per_m_k": [0.546, 0.637, 0.642], "by_temperature_w_per_m_k": {"100 K": 0.321, "150 K": 0.427, "200 K": 0.505, "250 K": 0.563, "300 K": 0.608, "400 K": 0.67, "500 K": 0.708, "600 K": 0.732}}, "dielectric_response": {"method": "Perturbation theory in r²SCAN+rVV10 by our DFT code, on a shifted 2×2×2 mesh, with the ions' part from the harmonic modes at Γ. One soft mode can dominate that part in a cell.", "known_error": "These weren't themselves checked against measurements. In 356 oxide cells both constants were a median 2% above those of a method in VASP, whose static constant erred by about 25% against measured oxides. That one was 1.6 to 1.8 times too high for five of nine films with much La or Zr, and only 0.4 to 0.6 of the four highest measured constants, those of Nb₂O₅, SrTa₂O₆, LaLuO₃ and a bismuth borate.", "electronic_dielectric_constant": 3.33, "static_dielectric_constant": 11.7, "mean_born_charges_e": {"Al": 3.01, "La": 4.17, "O": -2.14, "Si": 3.77, "Ta": 5.56}}, "notes_on_the_results": {"remarks": ["One melt gave no relaxation. The relaxation stalled."]}, "run_times": ["r²SCAN+rVV10 relaxation, perturbation theory with a field and Allen–Feldman sums in our DFT code (102 atoms): 582 s on 16 vCPUs (AMD EPYC)."]}